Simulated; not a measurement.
{"title": "On LiF(100), one Li atom takes 1 tfac in exchange for the surface's halide", "sort": "ligand exchange", "process": "A model of a step in thermal atomic layer etching. Materials and reagents are varied systematically, so this pair needn't be a known or workable etch.", "surface": "LiF(100). The reacting atom is one of the top Li atoms, chosen for its low coordination. It starts with 5 F as neighbours, of which no F is terminal.", "notation": "Each energy is that of its equation's right side less the left, so it's negative where energy is released. What isn't in square brackets is a gas. tfac is trifluoroacetylacetonate.", "series": [{"series": "On fluorides and fluorinated surfaces, a metal atom takes 1 tfac in exchange for the surface's halide", "what_changes": "the surface", "here": "LiF(100)"}, {"series": "On LiF(100), one Li atom takes 1 of an anionic ligand in exchange for the surface's halide", "what_changes": "the ligand", "here": "tfac"}, {"series": "On fluorides and fluorinated surfaces, a metal atom takes as many tfac as its valence", "what_changes": "the surface", "here": "LiF(100)"}], "method": {"slab": "The slab was cut from the crystal, at r²SCAN+rVV10's lattice, as a stoichiometric and nonpolar one whose ending the learned potential PET-MAD chose. Both its sides were relaxed in r²SCAN+rVV10 before its lowest atoms were held. For this record DFT relaxed all but the 60 held atoms of the slab's 150 (Li₇₅F₇₅), in a periodic cell of 11.58 by 11.58 Å at 118° (1.18 nm²) that is 27.5 Å high.", "dft": "Plane-wave PAW DFT in our DFT code, with a cutoff of 570 eV (around which the plane waves fade out), the Γ point alone, Gaussian smearing of 0.02 eV and a dipole correction. Each gas is one molecule in a box, at the same cutoff. Structures were converged on r²SCAN+rVV10's own forces, to 0.03 eV/Å unless a doubt says otherwise, by our optimiser, in which a learned potential only chooses the next point. Each energy is then a single point with a search for lower electronic states, magnetic ones included. The values in HSE06-D3(BJ), rev-vdW-DF2, RPBE and ωB97M-V are such single points on r²SCAN+rVV10's structures, and not those methods' own minima or saddles. RPBE has no dispersion term, so can put a state that dispersion binds, as it does a large adsorbed molecule, far too high.", "search": "Each changed surface was searched with the potential PET-MAD-S 1.6, learned from r²SCAN without spin, with D3(BJ) added, in 144 to 480 relaxations from random starts, short hot dynamics, ligands placed anew and hops of anions. Only forms in which every ligand is whole and bonded to the reacting atom, and no other metal atom has moved by over 1.6 Å, were counted. Those counts include a deeper search, from new starts and with more moves of anions, for the surface without its Li atom and 1 F. The vacancy was also searched without the limit on moves, which gained 0.1 eV at most. Molecules' shapes and spins were searched with the learned potential OrbMol-v2. DFT relaxed the lowest one or few of each, and its own lowest is given. A lower form may exist.", "crystal": "The bulk crystal is LiF in the space group Fm-3m, relaxed in r²SCAN+rVV10, with a 9×9×9 mesh of k-points."}, "known_errors": ["This sort missed our check against the temperatures at which chlorosilanes and TiCl₄ begin to etch fluoride powders, which tests only an order. Over 17 cases, the energy of an atom's whole removal from one flat face in r²SCAN+rVV10 put 28 of 38 like pairs (74%) in the measured order, where the mark was 75% and chance gives 50%. Those cases rest on seven slabs, and no other ligand or sort of surface was tested.", "A search with twice the effort and another seed led DFT to a form of one of the changed surfaces over 0.1 eV lower in 11 of 46 repeated cases (by up to 1.33 eV). Those repeats were made without any deeper search. On halides, slabs with 1.5 to 2.1 times the atoms changed 12 cases' energies by 0.076 eV on average (2.1% of their mean size), and by at most 0.22. VASP, on the same structures and where it found the same total moments, changed 26 cases' energies by 0.035 eV on average (1.3% of their mean size), and by at most 0.18. A finer k-mesh changed 24 cases' energies by 0.007 eV on average (0.2% of their mean size), and by at most 0.08.", "With two or more ligands on the atom, one search alone can miss a far lower form. ", "Molecules and crystals passed our check of the changes between like cases, against measured or tabulated enthalpies, which include the vibrations that these energies lack. r²SCAN+rVV10's mean errors, with their shares of the enthalpies' mean size, were 0.17 eV (5%) for 19 sublimations of halides, 0.10 eV (9%) for 13 gaseous dimers and adducts, 0.31 eV (33%) for 9 gas reactions that each exchange two to four F for Cl (half of it from InF₃ alone) and 0.33 eV (35%) for 4 reactions that form gaseous acetylacetonates. In the first two groups its values mostly lie above the enthalpies. On r²SCAN+rVV10's structures the four shares were 4, 8, 50 and 52% in HSE06-D3(BJ); 11, 10, 39 and 46% in rev-vdW-DF2; 43, 42, 41 and 53% in RPBE; 4, 5, 35 and 24% in ωB97M-V.", "Energies are electronic ones, extrapolated to no smearing, with no zero-point, thermal or entropy terms and no spin–orbit coupling. They hold for this slab and coverage, and the slab's size wasn't varied for this case.", "These are differences between minima. No barrier was calculated, nor any decomposition of the ligands, and each gas is the one written molecule, though some would condense or form larger ones."], "values": [{"quantity": "energy to take up the last ligand from its acid", "definition": "[the starting surface] + Htfac → [the surface with 1 tfac on its Li atom and 1 F fewer] + HF", "eV": {"r²SCAN+rVV10": 0.88, "HSE06-D3(BJ)": 0.66, "rev-vdW-DF2": 0.91, "RPBE": 1.25, "ωB97M-V": 0.8}, "agreement": "The 4 methods with dispersion agree on the sign, and span 0.25 eV, or 28% of r²SCAN+rVV10's value. RPBE, without dispersion, has the same sign as r²SCAN+rVV10."}, {"quantity": "energy for the atom to leave with its ligands", "definition": "[the surface with 1 tfac on its Li atom and 1 F fewer] → [the surface without its Li atom and 1 F] + Li(tfac)", "eV": {"r²SCAN+rVV10": 2.43, "HSE06-D3(BJ)": 2.65, "rev-vdW-DF2": 2.1, "RPBE": 1.19, "ωB97M-V": 2.35}, "agreement": "The 4 methods with dispersion agree on the sign, and span 0.55 eV, or 23% of r²SCAN+rVV10's value. RPBE, without dispersion, has the same sign as r²SCAN+rVV10."}, {"quantity": "energy for the atom to leave as its plain halide", "definition": "[the starting surface] → [the surface without its Li atom and 1 F] + LiF", "eV": {"r²SCAN+rVV10": 4.18, "HSE06-D3(BJ)": 4.22, "rev-vdW-DF2": 3.79, "RPBE": 3.25, "ωB97M-V": 4.07}, "agreement": "The 4 methods with dispersion agree on the sign, and span 0.43 eV, or 10% of r²SCAN+rVV10's value. RPBE, without dispersion, has the same sign as r²SCAN+rVV10."}, {"quantity": "energy of the whole removal from this site", "definition": "[the starting surface] + Htfac → [the surface without its Li atom and 1 F] + Li(tfac) + HF", "eV": {"r²SCAN+rVV10": 3.31, "HSE06-D3(BJ)": 3.3, "rev-vdW-DF2": 3.01, "RPBE": 2.45, "ωB97M-V": 3.16}, "agreement": "The 4 methods with dispersion agree on the sign, and span 0.30 eV, or 9% of r²SCAN+rVV10's value. RPBE, without dispersion, has the same sign as r²SCAN+rVV10."}, {"quantity": "energy of the whole removal from the bulk crystal", "definition": "[one Li atom's share of the bulk crystal] + Htfac → Li(tfac) + HF", "eV": {"r²SCAN+rVV10": 2.15, "HSE06-D3(BJ)": 2.2, "rev-vdW-DF2": 1.95, "RPBE": 1.53, "ωB97M-V": 2.02}, "agreement": "The 4 methods with dispersion agree on the sign, and span 0.25 eV, or 12% of r²SCAN+rVV10's value. RPBE, without dispersion, has the same sign as r²SCAN+rVV10."}], "states": {"about": "All of these are r²SCAN+rVV10's, unless a key names another method. An atom's number is its place in the cell, and a bonded neighbour is any atom within about 1.3 times the sum of the covalent radii. A slab's gap and edges are those of the whole thin slab at its k-points, surface states and underside included, so they aren't the material's own. Where a molecule has no bound empty level, its LUMO is a state of its box. The dipole is the whole cell's, and is positive where its positive end is on top. Numbers differ from state to state. Positions are those of the reacting atom, its ligands and their bonded neighbours, or of the atoms around a vacancy, with the vacuum along +z.", "each": [{"state": "the starting surface", "formula": "Li₇₅F₇₅", "bonded_neighbours_Å": {"Li52": "F110 1.95, F129 1.99, F124 1.99, F122 1.99, F123 1.99"}, "bonds_that_tie_it_to_the_surface_Å": {"Li52": [1.95, 1.99, 1.99, 1.99, 1.99]}, "bader_charges_e": {"Li52": 0.92}, "gap_eV": {"r²SCAN+rVV10": 7.77, "HSE06-D3(BJ)": 8.75}, "band_edges_from_the_vacuum_eV": {"r²SCAN+rVV10": {"highest_filled": -8.18, "lowest_empty": -0.41}, "HSE06-D3(BJ)": {"highest_filled": -9.27, "lowest_empty": -0.53}}, "dipole_e_Å": -0.02, "positions_Å": "Li52 5.80 5.79 13.93; F110 5.79 5.79 11.98; F122 6.81 7.50 13.99; F123 4.77 4.09 13.99; F124 7.50 4.77 13.99; F129 4.09 6.81 13.99"}, {"state": "the surface with 1 tfac on its Li atom and 1 F fewer", "formula": "Li₇₅C₅H₄O₂F₇₇", "other_starts_relaxed_by_dft_lie_higher_by_eV": [0.0, 0.01, 0.01], "bonded_neighbours_Å": {"Li52": "F122 1.92, F123 1.96, F110 1.98, F128 2.01, O159 2.25"}, "bonds_that_tie_it_to_the_surface_Å": {"Li52": [1.92, 1.96, 1.98, 2.01]}, "ligands'_bonds_to_metal_atoms_Å": ["tfac: O150–Li74 1.91, O159–Li52 2.25, O159–Li58 2.21, O159–Li74 2.26, O159–Li75 2.26"], "rise_from_its_starting_place_Å": 0.08, "bader_charges_e": {"Li52": 0.92, "O150": -1.23, "O159": -1.34, "sum over the ligands": -0.93}, "gap_eV": {"r²SCAN+rVV10": 3.63, "HSE06-D3(BJ)": 4.46}, "band_edges_from_the_vacuum_eV": {"r²SCAN+rVV10": {"highest_filled": -6.44, "lowest_empty": -2.81}, "HSE06-D3(BJ)": {"highest_filled": -6.9, "lowest_empty": -2.44}}, "dipole_e_Å": -0.45, "positions_Å": "Li52 5.76 5.71 14.01; Li58 5.04 8.55 13.94; Li74 8.62 6.41 14.29; Li75 7.90 9.27 14.01; F110 5.81 5.83 12.03; F122 4.76 4.08 14.00; F123 7.48 4.77 13.99; F128 4.08 6.81 13.98; O150 9.14 6.27 16.12; C151 8.56 6.70 17.13; C152 9.31 6.43 18.45; F153 9.50 5.11 18.61; F154 10.52 7.01 18.42; F155 8.68 6.88 19.55; C156 7.33 7.38 17.21; C157 6.51 7.73 16.14; C158 5.22 8.42 16.49; O159 6.75 7.53 14.88; H160 6.98 7.65 18.19; H161 5.20 9.42 16.04; H162 5.08 8.53 17.56; H163 4.38 7.86 16.07"}, {"state": "Htfac", "formula": "C₅H₅O₂F₃", "bonded_neighbours_Å": {"H1": "O11 1.02"}, "bader_charges_e": {"H1": 0.65, "O11": -1.19}}, {"state": "HF", "formula": "HF", "bonded_neighbours_Å": {"H1": "F2 0.92"}, "bader_charges_e": {"H1": 0.72, "F2": -0.72}}, {"state": "the surface without its Li atom and 1 F", "formula": "Li₇₄F₇₄", "other_starts_relaxed_by_dft_lie_higher_by_eV": [0.29, 0.37], "bonded_neighbours_Å": {"F109": "Li59 1.89, Li22 1.92, Li50 1.93, Li53 1.93, Li51 1.97", "F123": "Li46 1.85, Li73 1.90, Li52 1.90, Li51 1.93", "F121": "Li57 1.85, Li74 1.89, Li73 1.93, Li50 1.95", "F122": "Li61 1.85, Li55 1.89, Li52 1.93, Li53 1.96", "Li59": "F92 1.85, F109 1.89, F112 1.97, F111 1.97, F113 2.01", "Li57": "F130 1.83, F121 1.85, F111 1.93, F126 1.95", "Li61": "F129 1.83, F122 1.85, F112 1.93, F127 1.94", "Li60": "F132 1.81, F127 1.90, F126 1.90, F113 1.91"}, "gap_eV": {"r²SCAN+rVV10": 7.39, "HSE06-D3(BJ)": 8.46}, "dipole_e_Å": -0.04, "positions_Å": "Li57 5.30 8.70 13.92; Li59 4.14 6.78 11.80; Li60 2.19 7.95 13.91; Li61 3.00 4.86 13.92; F109 5.76 5.81 11.91; F121 6.83 7.66 14.01; F122 4.63 3.99 14.01; F123 7.63 4.69 14.00"}, {"state": "Li(tfac)", "formula": "LiC₅H₄O₂F₃", "bonded_neighbours_Å": {"Li1": "O11 1.78, O2 1.78, C3 2.62"}, "bader_charges_e": {"Li1": 0.92, "O2": -1.27, "O11": -1.3}, "homo_lumo_gap_eV": {"r²SCAN+rVV10": 3.71, "HSE06-D3(BJ)": 4.54}, "positions_Å": "Li1 6.21 10.20 10.44; O2 6.65 11.00 8.91; C3 7.58 10.49 8.23; C4 7.88 11.25 6.93; F5 6.78 11.29 6.15; F6 8.22 12.52 7.20; F7 8.87 10.72 6.20; C8 8.35 9.36 8.52; C9 8.17 8.57 9.68; C10 9.06 7.37 9.87; O11 7.32 8.80 10.57; H12 9.11 9.07 7.81; H13 8.43 6.48 9.93; H14 9.57 7.46 10.84; H15 9.79 7.25 9.08"}, {"state": "LiF", "formula": "LiF", "bonded_neighbours_Å": {"Li1": "F2 1.57"}, "bader_charges_e": {"Li1": 0.93, "F2": -0.93}}]}, "run_times": ["r²SCAN+rVV10 relaxation in our DFT code, with the learned potential PET-MAD choosing the steps, 11 runs (148 to 163 atoms): 31 to 234 s each on 16 vCPUs (AMD EPYC, Intel Xeon).", "r²SCAN+rVV10 single point in our DFT code, with a search for lower electronic states, 11 runs (148 to 163 atoms): 37 to 146 s each on 16 vCPUs (AMD EPYC, AMD EPYC 9755, Intel Xeon, Intel Xeon 6975P-C).", "search for low forms with the learned potential PET-MAD and D3(BJ), 5 runs (148 to 163 atoms): 2,216 to 4,570 s each on 16 vCPUs (AMD EPYC).", "search for low forms with the learned potential PET-MAD and D3(BJ) (150 atoms): 2,398 s on 32 vCPUs (AMD EPYC).", "rev-vdW-DF2 single point in our DFT code, with a search for lower electronic states, 4 runs (148 to 163 atoms): 28 to 98 s each on 16 vCPUs (AMD EPYC, AMD EPYC 9755).", "RPBE single point in our DFT code, with a search for lower electronic states, 4 runs (148 to 163 atoms): 17 to 52 s each on 16 vCPUs (AMD EPYC, AMD EPYC 9755).", "HSE06-D3(BJ) single point in our DFT code, with a search for lower electronic states, 3 runs (148 to 150 atoms): 11 to 21 s each on one H200.", "ωB97M-V single point in our DFT code, with a search for lower electronic states, 3 runs (148 to 150 atoms): 18 to 25 s each on one H200.", "HSE06-D3(BJ) single point in our DFT code, with a search for lower electronic states (163 atoms): 14 s on one H100.", "ωB97M-V single point in our DFT code, with a search for lower electronic states (163 atoms): 31 s on one H100.", "search for a molecule's low forms with the learned potential OrbMol-v2, 4 runs (2 to 15 atoms): 13 to 101 s each on 8 vCPUs (AMD EPYC).", "r²SCAN+rVV10 relaxation of a molecule in our DFT code, with the learned potential OrbMol-v2 choosing the steps, 4 runs (2 to 15 atoms): 12 to 47 s each on 16 vCPUs (AMD EPYC).", "r²SCAN+rVV10 single point of a molecule in our DFT code, with a search for lower electronic states (15 atoms): 43 s on 16 vCPUs (AMD EPYC).", "rev-vdW-DF2 single point of a molecule in our DFT code, with a search for lower electronic states (15 atoms): 20 s on 16 vCPUs (AMD EPYC).", "RPBE single point of a molecule in our DFT code, with a search for lower electronic states (15 atoms): 10 s on 16 vCPUs (AMD EPYC).", "HSE06-D3(BJ) single point of a molecule in our DFT code, with a search for lower electronic states (15 atoms): 19 s on one H200.", "ωB97M-V single point of a molecule in our DFT code, with a search for lower electronic states (15 atoms): 22 s on one H200.", "r²SCAN+rVV10 single point of a molecule in our DFT code, with a search for lower electronic states, 3 runs (2 to 15 atoms): 32 to 97 s each on 8 vCPUs (AMD EPYC, AMD EPYC 9755).", "rev-vdW-DF2 single point of a molecule in our DFT code, with a search for lower electronic states, 3 runs (2 to 15 atoms): 18 to 63 s each on 8 vCPUs (AMD EPYC, AMD EPYC 9755).", "RPBE single point of a molecule in our DFT code, with a search for lower electronic states, 3 runs (2 to 15 atoms): 9 to 30 s each on 8 vCPUs (AMD EPYC, AMD EPYC 9755).", "HSE06-D3(BJ) single point of a molecule in our DFT code, with a search for lower electronic states, 2 runs (2 atoms): 18 to 19 s each on 8 vCPUs (AMD EPYC).", "ωB97M-V single point of a molecule in our DFT code, with a search for lower electronic states, 2 runs (2 atoms): 49 to 66 s each on 8 vCPUs (AMD EPYC).", "HSE06-D3(BJ) single point of a molecule in our DFT code, with a search for lower electronic states (15 atoms): 11 s on one H100.", "ωB97M-V single point of a molecule in our DFT code, with a search for lower electronic states (15 atoms): 20 s on one H100.", "r²SCAN+rVV10 single point of the bulk crystal in our DFT code, with a search for lower electronic states (2 atoms): 3 s on 16 vCPUs (AMD EPYC).", "rev-vdW-DF2 single point of the bulk crystal in our DFT code, with a search for lower electronic states (2 atoms): 4 s on 16 vCPUs (AMD EPYC).", "RPBE single point of the bulk crystal in our DFT code, with a search for lower electronic states (2 atoms): 3 s on 16 vCPUs (AMD EPYC).", "HSE06-D3(BJ) single point of the bulk crystal in our DFT code, with a search for lower electronic states (2 atoms): 16 s on 16 vCPUs (AMD EPYC).", "ωB97M-V single point of the bulk crystal in our DFT code, with a search for lower electronic states (2 atoms): 17 s on one H200."]}